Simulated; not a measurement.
{"formula": "Y6RhCu5", "space_group": "Cmmm", "property": "plasma frequency and Fermi velocity", "method": {"name": "r²SCAN", "program": "The DFT code and BoltzTraP2 26.3.1", "known_error": "In our tests on 28 metals, its plasma frequencies missed the measured ones by 13% in the median and were mostly too high, most of all in the magnets Fe and FeSn, at 1.7 and 2.6 times the measured."}, "notes": ["BoltzTraP2 interpolated the bands from 2498 irreducible k-points. The sums over the Fermi surface are at 300 K, without spin–orbit coupling. The plasma frequency is Drude's, unscreened. All electrons are taken to have one mean free path λ, which isn't calculated. Correlations that make electrons heavier are left out."], "structure": {"cell": {"a": 4.883, "b": 14.669, "c": 6.914}, "sites": [["Y", "4k", 0, 0, 0.2464], ["Y", "8n", 0, 0.3348, 0.2488], ["Rh", "2b", 0.5, 0, 0], ["Cu", "2c", 0.5, 0, 0.5], ["Cu", "4i", 0, 0.1688, 0], ["Cu", "4j", 0, 0.1643, 0.5]], "relaxed_in": "r²SCAN", "starting_structure": "a calculated one from the Alexandria database"}, "values": {"plasma_frequency_eV": 4.21, "rms_fermi_velocity_1e5_m_per_s": 4.58, "resistivity_times_mean_free_path_1e-16_ohm_m2": 13.7, "lowest_plasma_frequency_eV": 4.1, "highest_plasma_frequency_eV": 4.27, "resistivity_times_mean_free_path_along_best_axis_1e-16_ohm_m2": 13.3, "resistivity_times_mean_free_path_along_worst_axis_1e-16_ohm_m2": 14.6}, "ground_state": {"method": "r²SCAN", "program": "dft", "energy_above_hull_meV_per_atom": 23, "magnetic_order": "none"}, "notes_on_the_results": {"notes": ["The plasma frequency is 4.27 eV along a, 4.24 along c and 4.10 along b, with a root mean square of 4.21. On their own k-mesh, these sums have 0.67 states per eV and atom at the Fermi level.", "The resistivity times λ is 13.3 × 10⁻¹⁶ Ω m² along c, 13.3 along a and 14.6 along b, with a harmonic mean of 13.7."]}, "run_times": {"this_property": ["r²SCAN single point with band energies, 12 runs (12 atoms, 200 k-points): from 8 s (bands at 70 k-points) to 46 s (bands at 833 k-points) on 16 vCPUs, summing to 4.9 min.", "BoltzTraP2, band interpolation and Boltzmann transport, 5 runs (12 atoms, 9 bands): from 4 s (70 irreducible k-points) to 42 s (2,498 irreducible k-points) on 4 vCPUs (AMD EPYC), summing to 68 s.", "Together these used 83 vCPU-minutes."]}}